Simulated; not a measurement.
{"formula": "UFe2P2", "space_group": "I4/mmm", "property": "electric field gradients and quadrupole couplings", "method": {"name": "r²SCAN", "program": "dft", "known_error": "In our tests on 74 crystals, none a known magnet or with a U, 83 quadrupole couplings lay typically 10% from the measured ones, but small ones can be far off, and in four salts with nearly degenerate d orbitals Fe's Mössbauer splittings were mostly 1.6 to 3 times too large."}, "notes": ["The gradients are for atoms at rest. Vzz is the tensor's principal value of largest size.", "Spin–orbit coupling is left out, which can move the gradients at and beside U. In our tests it moved some heavy elements' by next to nothing, and Bi's in Bi₂Se₃ by over half.", "The gradients are those of the magnetic state, whose order, uneven filling of the orbitals or slight distortion can give a site a gradient or an asymmetry that the structure's symmetry forbids. Where it makes a site's atoms differ, the largest is given.", "The remaining notes are on the crystal's structure and ground state.", "A partly filled 5f shell has several states in r²SCAN, and a calculation can end in one that is up to 0.1 eV per atom above the lowest, with another gap and another ranking of the magnetic orders. In our tests, r²SCAN's volumes for metals with moments on uranium ran from 4% too small to 7% too large.", "DFT can miss strong correlation in the 5f bands of uranium, so the real states at the Fermi level may be quite different.", "In square sheets of Fe in tetrahedra, r²SCAN gives moments that are too large, and often a gap. Real crystals with such sheets are mostly metals, with smaller moments or, as in FeSe and LiFeAs, no magnetic order.", "r²SCAN can give a metal moments that are too large, or that the real one lacks, and can choose the wrong order."], "caution": "Some of these results are doubtful; see the notes after them.", "structure": {"cell": {"a": 3.948, "c": 9.141}, "sites": [["U", "2a", 0, 0, 0], ["Fe", "4d", 0, 0.5, 0.25], ["P", "4e", 0, 0, 0.3714]], "relaxed_in": "r²SCAN", "starting_structure": "a calculated one from the Materials Project"}, "values": {"sites": {"U": {"Vzz_1e21_V_per_m2": null}, "Fe": {"Vzz_1e21_V_per_m2": 1.53, "asymmetry": 0.0, "Vzz_axis": "along c"}, "P": {"Vzz_1e21_V_per_m2": 6.32, "asymmetry": 0.0}}}, "ground_state": {"method": "r²SCAN", "program": "dft", "energy_above_hull_meV_per_atom": 0, "magnetic_order": "ferrimagnetic"}, "notes_on_the_results": {"notes": ["In 10²¹ V/m², Vzz comes out as −17.8 (asymmetry 0.00) at U. That isn't given as a value, since the f shell may be partly filled, and this calculation can't be relied on for which of its orbitals are filled.", "By Löwdin's projections, Fe's d orbitals hold 6.95 electrons, and dxy + dx²−y² − (dxz + dyz)/2 − dz² is +0.06, with z along the axis of Vzz. These counts move charge from anions to cations, so they compare only between sites with like neighbours, and to about 0.03 electron. A positive imbalance makes Vzz more positive, but uneven p orbitals, which aren't counted, often outweigh it.", "At P, a coarser mesh of k-points may change the gradient by up to a quarter, or by 0.04 × 10²¹ V/m² where it is small.", "The remaining notes are on the crystal's structure and ground state.", "The ground state's moments on uranium are the spins alone, without the orbital moments that spin–orbit coupling brings. The real moments on uranium, and their order, may be quite different, and in many such metals they vanish."]}, "run_times": {"this_property": ["r²SCAN single point with electric field gradients, 2 runs (5 atoms, spin-polarised): 23 s (3,087 k-points) and 41 s (5,400 k-points) on 16 vCPUs (AMD EPYC).", "r²SCAN single point (5 atoms, 1,200 k-points, spin-polarised): 34 s on 4 vCPUs (AMD EPYC).", "Together these used 19 vCPU-minutes."]}}